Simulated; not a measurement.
{"formula": "C7H5Cl2O2Re", "space_group": "P2_1/m", "property": "band gap", "method": {"name": "HSE06, without phonons or spin–orbit coupling, but for the values that name the coupling", "program": "dft", "known_error": ""}, "notes": ["The change that spin–orbit coupling makes to the gap is from HSE06 made self-consistent with it.", "Coordinates of k are in the reciprocal axes of the conventional cell."], "values": {"band_gap_eV": 2.85, "gap_type": "indirect", "valence_top_at": "zone-boundary point k = (0.5, 0, 0)", "conduction_bottom_at": "zone-boundary point k = (0, 0, 0.5)", "least_direct_gap_eV": 3.09, "least_direct_gap_at": "zone-boundary point k = (0, 0, 0.5)", "band_gap_with_spin_orbit_eV": 2.85, "least_direct_gap_with_spin_orbit_eV": 3.09}, "structure": {"cell": {"a": 6.127, "b": 11.831, "c": 6.129, "beta": 106.59}, "sites": [["Re", "2e", 0.0247, 0.25, 0.4919], ["H", "2e", 0.632, 0.25, 0.6639], ["H", "4f", 0.098, 0.5656, 0.2395], ["H", "4f", 0.3364, 0.1367, 0.9259], ["C", "2e", 0.8152, 0.25, 0.7307], ["C", "4f", 0.0408, 0.6525, 0.2184], ["C", "4f", 0.1888, 0.1907, 0.8755], ["C", "4f", 0.1687, 0.6471, 0.7169], ["O", "4f", 0.2829, 0.585, 0.844], ["Cl", "4f", 0.3001, 0.1165, 0.418]], "relaxed_in": "r²SCAN+rVV10", "starting_structure": "a measured one from the Crystallography Open Database"}, "ground_state": {"method": "r²SCAN+rVV10", "program": "dft", "energy_above_hull_meV_per_atom": 233, "band_gap_eV": 2.02, "band_gap_with_spin_orbit_eV": 2.02, "magnetic_order": "none"}, "notes_on_the_results": {"notes": ["The remaining notes are on the crystal's structure and ground state.", "Its volume ends 7% smaller than in the measured structure from which it began. The calculation leaves out thermal and zero-point expansion."]}, "run_times": {"this_property": ["HSE06 single point with band energies, 2 runs (34 atoms): 9 s (12 k-points, bands at 1 k-point) and 44 s (20 k-points, bands at 6 k-points) on 16 vCPUs.", "HSE06+SOC single point with band energies (34 atoms, 12 k-points, bands at 1 k-point): 97 s on 32 vCPUs (Intel Xeon).", "Together these used 66 vCPU-minutes."]}}